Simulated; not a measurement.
{"step": "H2* → 2 H*", "covered_by": "tmm*, 3 in the cell, or 2.9 a nm²", "abbreviations": {"tmm": "trimethylenemethane, C4H6"}, "face": "Ru(0001)", "about": "Part of a network of reactions for the thermal atomic layer deposition of Ru on itself. The slab was cut from the crystal at rev-vdW-DF2's lattice (a = 2.711, c = 4.276 Å), and is 6.4 Å thick, with its lowest 50% of atoms held. In rev-vdW-DF2's tests of this slab with Cl, CO and an adatom, a finer k-mesh than the energies' moved an energy of adsorption by up to 0.01 eV (0.5%), a wider cell (where the site was the same) by 0.01 eV (0.6%), and more held layers by 0.07 eV (3.3%), where the percentages are of those energies' mean size.", "method": "Plane-wave PAW DFT in our DFT code. rev-vdW-DF2 made the structures and vibrations, from starts that learned potentials proposed, and r²SCAN+rVV10, optB88-vdW and RPBE are single points on those structures. optB88-vdW is close kin to rev-vdW-DF2, so their agreement shows little. RPBE has no dispersion, so it binds large fragments too weakly, to the slab and to each other. A star marks what is adsorbed. Energies are electronic, with no zero-point energy unless they say so. PET-MAD ran with D3 dispersion. The slab is Ru64, with its lowest 32 atoms held, in a cell of 1.02 nm² by 22.5 Å, with a dipole correction. Its k-mesh is 2×2 shifted for structures and 3×3 shifted for energies, which are extrapolated from a Gaussian smearing of 0.2 eV. Each energy had a search for lower electronic states. rev-vdW-DF2's also tested for a magnet, and the other methods have spin only where it found one. In a bond or a structure the slab's atoms are marked (s) and the layer's (l), and z is from the slab's highest atom under the layer alone. Atoms count as bonded within 1.22 times the sum of their covalent radii plus 0.1 Å, and hollows of different stacking aren't told apart. Wavenumbers are with the slab held still, so by the reduced mass the stretch of a bond to one of its atoms is too low, by up to about half where that atom is much the lighter. The layer is held still too, so the stretch of a heavy atom's bond to one of its light atoms can be several times too low. The layer's copies are spectators, and whatever the equation names is added to them. Every structure has that same count, which stay whole on the slab but are arranged anew, and its energy is taken against the layer alone, as its own search arranged it, which needn't be the lowest way. What is added can squeeze the spectators into the rest of a small cell, which can cost more than on a wide face at this coverage. Only a metal atom that is added, bare or in a complex, may bond to spectators, and not if one of its ligands is their like. Any other bond to one counts as another species, and so as another step. Whether such a layer would form, or last at a process's temperature, isn't tested here. Each reactant and product is at its lowest found, in a cell of its own with the whole layer. But H2* was sought by landing the free molecule, so a lower form may lie behind a barrier. A path may pass through such a form, and the values still count from the given one.", "the_layer_alone_in_rev-vdW-DF2": {"copies_by_their_bonds": {"C to 1 Ru (×3)": 2, "C to 1 Ru (×4)": 1}}, "search": "The learned potential PET-MAD began 18 scans and 40 guesses with the bonds half made, tried tops in 64 further arrangements of the spectators, and refined the lowest. DFT tried 3 of its lowest paths, and a lower one may exist. Moves between sites, of the spectators too, are taken to be faster than the step.", "known_errors": ["Against 15 barriers of small molecules on Ru, Rh, Ir and NiAl, derived from measurements (three are those of functionals that match molecular beams, one of them RPBE), the mean absolute error was 0.41 eV (46% of the mean size) in rev-vdW-DF2, 0.50 (55%) in r²SCAN+rVV10, 0.35 (39%) in optB88-vdW and 0.16 (18%) in RPBE. On average rev-vdW-DF2 put the 7 from the gas 0.56 eV (77%) too low, the 5 splittings on the surface 0.29 eV (31%) too low and the 3 recombinations 0.28 eV (22%) too high. In rev-vdW-DF2, 29 differences between them of over 0.2 eV (0.87 on average) were 58% off, and 86% had the right sign. So rev-vdW-DF2 missed our pass mark (0.2 eV and 25%, with differences under 50% off and 85% right in sign). RPBE met it. Trends between faces are barely tested. No measured case had a halogen, a precursor or a large ligand, or was on Mo or a silicide.", "That check is of clean faces. Among spectators only two values were checked, water's binding among O on Ru and CO's barrier to burning among O on Rh (with 0.44 of a layer, against the measured 0.5), and the mean absolute error was 0.18 eV (20% of the mean size) in rev-vdW-DF2, 0.33 (37%) in r²SCAN+rVV10, 0.18 (21%) in optB88-vdW and 0.27 (30%) in RPBE. These are too few for a pass.", "A lower arrangement may exist. A fragment that is no step's reactant has seldom had such a start.", "Of 161 random states and tops on covered faces, a search twice as long from another seed found one lower by over 0.1 eV for 29 (18%), by 1.12 eV at most, and only a higher one for 25. It found one for 1 of the 2 that had none.", "In 14 random cases with no spin in the narrower cells, VASP's r²SCAN+rVV10 gave the saddles' heights over their two ends within 0.008 eV of this program's on average (1.0% of their mean size), and 0.04 eV at worst."], "outcome": "The top is a saddle that was converged on DFT's forces, with a negative curvature along its mode. DFT relaxations from its two sides gave the structures before and after it. Those could stop at 0.05 eV/Å, so either may be a shelf and no true minimum.", "top_above_the_reactants_eV": {"covered": {"rev-vdW-DF2": 0.03, "r²SCAN+rVV10": 0.03, "optB88-vdW": 0.07, "RPBE": 0.06, "range": "0.04 eV, of values near zero (0.04 eV without RPBE)"}, "clean": {"rev-vdW-DF2": 0.04, "r²SCAN+rVV10": 0.02, "optB88-vdW": 0.05, "RPBE": 0.04}}, "top_above_the_free_molecule_eV": {"covered": {"rev-vdW-DF2": -0.25, "r²SCAN+rVV10": -0.4, "optB88-vdW": -0.14, "RPBE": 0.15, "range": "0.55 eV, 234% of their mean size (0.26 eV without RPBE)", "signs": "differ, but only by RPBE's"}, "clean": {"rev-vdW-DF2": -0.49, "r²SCAN+rVV10": -0.67, "optB88-vdW": -0.39, "RPBE": -0.25}}, "top_above_the_products_eV": {"covered": {"rev-vdW-DF2": 0.61, "r²SCAN+rVV10": 0.65, "optB88-vdW": 0.57, "RPBE": 0.53, "range": "0.12 eV, 20% of their mean size (0.08 eV without RPBE)"}, "clean": {"rev-vdW-DF2": 0.75, "r²SCAN+rVV10": 0.79, "optB88-vdW": 0.72, "RPBE": 0.7}}, "reaction_energy_eV": {"covered": {"rev-vdW-DF2": -0.58, "r²SCAN+rVV10": -0.62, "optB88-vdW": -0.5, "RPBE": -0.48, "range": "0.14 eV, 26% of their mean size (0.12 eV without RPBE)", "signs": "agree"}, "clean": {"rev-vdW-DF2": -0.71, "r²SCAN+rVV10": -0.77, "optB88-vdW": -0.67, "RPBE": -0.66}}, "rise_of_the_top_from_the_clean_face_eV": {"rev-vdW-DF2": 0.24, "r²SCAN+rVV10": 0.27, "optB88-vdW": 0.25, "RPBE": 0.39, "range": "0.15 eV, 52% of their mean size (0.03 eV without RPBE)", "signs": "agree"}, "entrance": {"about": "A rough estimate of what it costs to get through the layer. PET-MAD pressed the molecule through the layer onto the slab and lifted it off in several ways, and DFT relaxed only the highest point of the lowest one or two, with the height of its centre held and springs that keep its bonds from stretching far, which can raise it. A point whose layer then moved by over 0.8 Å is passed over, so the easiest way in may be lower. It lay 3.0 Å from the slab. That is no saddle, it includes any rearranging of the layer, and the factor has no entropy.", "above_the_free_molecule_eV": {"rev-vdW-DF2": 0.16, "r²SCAN+rVV10": 0.14, "optB88-vdW": 0.14, "RPBE": 0.38, "range": "0.24 eV, 117% of their mean size (0.02 eV without RPBE)", "signs": "agree"}, "°C": [200, 300, 400], "log10_Boltzmann_factor": {"rev-vdW-DF2": [-1.8, -1.4, -1.2], "r²SCAN+rVV10": [-1.5, -1.2, -1.0], "optB88-vdW": [-1.5, -1.2, -1.0], "RPBE": [-4.1, -3.4, -2.9], "range": [2.6, 2.2, 1.9], "range_without_RPBE": [0.3, 0.2, 0.2]}}, "rates": {"about": "By transition-state theory, at kT/h over the highest in free energy of the top and the two sides, with no tunnelling, diffusion or count of equivalent paths. Where two fragments meet, a constant is per site, and is to be multiplied by both coverages. The adsorbate's atoms vibrate harmonically on a rigid slab, with imaginary modes and those under 50 cm⁻¹ raised to that, which understates the entropy of what is loosely bound. They leave out the layer's own vibrations and the entropy of its arrangements.", "°C": [200, 300, 400], "forward": {"rev-vdW-DF2_zero_point_change_to_the_top_eV": -0.06, "rev-vdW-DF2_prefactor_over_the_top_at_300_°C_per_s": "6.8e+12", "log10_rate_constant_per_s": {"rev-vdW-DF2": [13.0, 13.1, 13.1], "r²SCAN+rVV10": [13.0, 13.1, 13.1], "optB88-vdW": [12.7, 12.7, 12.8], "RPBE": [12.8, 12.8, 12.9], "range": [0.3, 0.4, 0.3], "range_without_RPBE": [0.3, 0.4, 0.3]}}, "backward": {"rev-vdW-DF2_zero_point_change_to_the_top_eV": -0.01, "rev-vdW-DF2_prefactor_over_the_top_at_300_°C_per_s": "1.9e+13", "log10_rate_constant_per_s": {"rev-vdW-DF2": [6.8, 8.0, 8.9], "r²SCAN+rVV10": [6.3, 7.6, 8.6], "optB88-vdW": [7.2, 8.3, 9.1], "RPBE": [7.6, 8.7, 9.4], "range": [1.3, 1.1, 0.8], "range_without_RPBE": [0.9, 0.7, 0.5]}}, "from_the_gas": {"about": "Of an ideal gas that is trapped at every collision, and then either leaves or takes this step, on 15 sites a nm². It assumes a free way to where the path begins, which may be a ready hole in the layer, so the real chance may be orders of magnitude lower, as by the entrance's factor.", "collisions_per_site_and_s_at_10_Pa": [57000.0, 52000.0, 48000.0], "log10_chance_per_collision_if_the_way_in_is_free": {"rev-vdW-DF2": [-0.1, -0.2, -0.3], "r²SCAN+rVV10": [0.0, 0.0, 0.0], "optB88-vdW": [-0.6, -0.7, -0.8], "RPBE": [-3.5, -3.1, -2.9], "range": [3.5, 3.1, 2.9], "range_without_RPBE": [0.6, 0.7, 0.8]}}}, "in_rev-vdW-DF2": {"apart": {"H2*": "H to 1 Ru (×2)", "H*": "H to 3 Ru"}, "along_the_path": {"before": {"eV_against_the_top_on_the_structures_mesh": -0.02, "parting_H1–H2_Å": 0.92, "bonded": "H to 1 Ru (×2)"}, "top": {"eV_against_the_top_on_the_structures_mesh": 0.0, "parting_H1–H2_Å": 1.06, "bonded": "H to 1 Ru (×2)"}, "after": {"eV_against_the_top_on_the_structures_mesh": -0.51, "parting_H1–H2_Å": 2.66, "bonded": "H to 3 Ru (×2)"}}, "at_the_top": {"bonds_to_the_slab_Å": {"H1–Ru(s)": [1.68], "H2–Ru(s)": [1.68]}, "bader_charge_e": -0.12, "bader_charges_e": {"H1": -0.04, "H2": -0.08}, "work_function_eV": {"the_layer_alone": 4.04, "with_it": 4.03}, "wavenumbers_cm-1": "554i 370 417 565 1868 1892", "to_the_nearest_spectators_Å": ["H1–H(l) 2.10", "H1–H(l) 2.16", "H1–H(l) 2.71"], "structure_Å": "H1 0.00 0.00 1.39; H2 -1.03 -0.04 1.63; Ru(s) -0.89 0.04 -0.04; H(l) 0.42 1.63 2.64; H(l) 0.39 -1.72 2.63; H(l) 2.44 -0.70 2.32"}}, "doubts": ["Some of these results are doubtful; see the notes after them."], "notes_on_the_results": {"doubts": ["In rev-vdW-DF2 1 of 6 starts of H2* didn't stay as they were. The lowest of those became 2 H*, 0.48 eV below the given state, which may be short-lived.", "On PET-MAD 9 of 40 starts of H2* on the clean face broke up, so it may split as it lands. Its state is only the lowest that stayed whole."]}, "run_times": ["a search for a fragment's layers with the learned potential PET-MAD (124 atoms): 1,843 s on 16 vCPUs (AMD EPYC).", "anneals by molecular dynamics, and relaxations with a learned potential, and not DFT (94 atoms): 102 s on one shared H100.", "relaxations with a learned potential, and not DFT (94 atoms): 1 s on one shared H100.", "rev-vdW-DF2 relaxation of a slab in our DFT code, 4 runs (94 atoms): 94 to 155 s each on 16 vCPUs (AMD EPYC).", "rev-vdW-DF2 single point on a slab in our DFT code, with a search for lower electronic states, 4 runs (94 to 96 atoms): 39 to 356 s each on 16 vCPUs (AMD EPYC, Intel Xeon).", "a search for a fragment's poses with the learned potential PET-MAD (66 atoms): 158 s on 16 vCPUs (AMD EPYC).", "a search for a step's saddles with the learned potential PET-MAD, 2 runs (66 to 96 atoms): 365 to 1,586 s each on 16 vCPUs (AMD EPYC, Intel Xeon).", "a search for a fragment's poses among spectators with the learned potential PET-MAD (96 atoms): 441 s on 16 vCPUs (AMD EPYC).", "rev-vdW-DF2 search for a saddle and its ends in our DFT code, with the learned potential PET-MAD choosing the steps (96 atoms): 1,950 s on 16 vCPUs (Intel Xeon).", "r²SCAN+rVV10 single point on a slab in our DFT code, with a search for lower electronic states, 2 runs (94 to 96 atoms): 130 to 462 s each on 16 vCPUs (AMD EPYC, Intel Xeon).", "optB88-vdW single point on a slab in our DFT code, with a search for lower electronic states, 2 runs (94 to 96 atoms): 66 to 75 s each on 16 vCPUs (Intel Xeon).", "RPBE single point on a slab in our DFT code, with a search for lower electronic states, 2 runs (94 to 96 atoms): 40 to 52 s each on 16 vCPUs (AMD EPYC, Intel Xeon).", "rev-vdW-DF2 force constants of an adsorbate by finite differences in our DFT code (96 atoms): 233 s on 16 vCPUs (Intel Xeon)."]}